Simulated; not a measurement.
{"film": "amorphous Ga–Zn oxide (Ga:Zn = 1:1)", "defect": "an oxygen vacancy", "method": "Plane-wave PAW DFT in VASP 6.6.1, with the potentials In_d, Ga_d_GW, Zn, O and H, at 450 eV, in a periodic amorphous cell of about 72 metal atoms, made self-consistent at the one k-point (¼, ¼, ¼). Each run begins with a rough one in PBEsol, which in a charged cell gives a BRMIX warning, as it starts from neutral atoms. Every run is a single point at a structure that r²SCAN relaxed in our DFT code, in a cell that a learned potential had quenched. A defect's structure is a minimum from a search about one site. It needn't be the lowest there, nor its charge the stable one. The cell has one defect for about 100 O, and a uniform background cancels any charge. Its O are matched to the perfect film's by the least movement, which also names any vacant site, and a distance from the defect is from the nearest of that site and its H. r²SCAN and LAK are meta-GGAs, and HSE06 is a screened hybrid. A hyperfine coupling, as ESR or ENDOR sees it, is between the cell's one unpaired electron and a nucleus, with the atoms at rest, scalar relativity and no spin–orbit coupling. It has an isotropic (Fermi contact) part and a dipolar one, and its principal values include both. The core's polarisation is included for O, and left out for the metals. The nuclear g-factors are 5.586 for ¹H, −0.758 for ¹⁷O, 1.231 for ¹¹⁵In, 1.344 for ⁶⁹Ga and 0.350 for ⁶⁷Zn, from PySCF's table. An atom's spin is that within its own sphere, so the atoms' spins add up to less than one, and H's small sphere holds only about 37% of a neutral H atom's. The spread is the share of the atoms over which the spin lies, by the participation ratio of their spins' sizes. The pattern's standard deviation is that in field of all the ESR lines together, resolved splittings included, from the couplings of all the cell's In, Ga and H, taken as those isotopes, over all directions, at a g of 2 and in a much greater field. It isn't one line's width, and where one nucleus gives most of it, ESR may see separate lines. In, Ga and Zn count as bonded to O within 2.65, 2.35 and 2.5 Å, and to H within 2.45, 2.2 and 2.25, and H to O within 1.3.", "film's_making": "The film is modelled by 8 cubic, periodic and stoichiometric cells of 162 atoms, with no surface and no hydrogen of their own. A learned potential cooled each from a melt, at 10 K/ps from 1,900 to 700 K, at no pressure. r²SCAN relaxed the cells to zero pressure, though a cube keeps a shear stress of about 1 GPa, and aged them: it put a vacancy (neutral, and +2) or a proton at each O, or a hydride beside each metal atom, relaxed, undid that and relaxed again, and kept any form that was over 0.04 eV lower with no O–O or metal–metal bond. A wider search can still find lower ones. A sputtered or ALD film isn't made so, and its structure may differ.", "known_errors": "Such a form is almost never the stable one, and many sites have none. Of about 2,100, 99% lay over the mean of the two neighbouring charges in HSE06, and a neutral H atom by 1.7 to 3.2 eV. In eight small radicals in r²SCAN, each element's largest principal values were on average within 3% of those of PySCF with all electrons. In another, whose spin lies in a p orbital of O, r²SCAN's isotropic part there was 50% too large, and HSE06's 4%. At a Zn with spin in its d shell, the core's term that is left out can exceed the isotropic coupling. In six defects' cells in r²SCAN, four k-points moved the largest isotropic coupling by at most 3%, though in three the gap closed, so a larger cell, which wasn't tried, might not hold the electron so. LAK's and HSE06's values are at r²SCAN's structure, and would differ at their own. No second code has repeated a film.", "lab_check": "Against the largest principal values at ten nuclei, of interstitial Zn in ZnSe, H in CaF₂, muonium in MgO and the radicals ZnH, GaO and InO, HSE06's median miss was 5%, with eight within 30%, which passes our bars of 15% and three quarters. r²SCAN's was 5%, and LAK's 6%. But the only Ga and In among them, in GaO and InO, were 46 and 68% too small in HSE06, 30 and 44% in r²SCAN, and 10 and 12% in LAK. We found no measured coupling of a vacancy, or in a film.", "series": "Hyperfine couplings: oxygen vacancies in amorphous Ga–Zn oxide (Ga:Zn = 1:1)", "cell": {"name": "cell 4, site 82", "atoms_with_no_defect": "Ga36 Zn36 O90", "side_Å": 12.64, "film's_density_g/cm³": 5.17}, "charge": "+1", "metals_about_the_vacant_site_in_the_perfect_film": "Ga2Zn", "atoms_within_4_Å_of_the_defect_or_described_below,_by_their_numbers_in_this_cell,_xyz_in_Å": "the vacant site: 0.00 0.00 0.00; Zn 43: -1.08 -0.23 -1.08; Ga 20: 0.13 -1.48 1.05; O 155: 1.40 -1.24 -1.62; O 136: 0.38 -0.44 2.55; O 148: -0.29 2.25 1.54; O 111: -1.54 -2.06 -1.12; O 99: 0.00 2.61 -1.30; O 118: -0.54 0.39 -2.86; Ga 32: 0.91 2.80 0.29; O 91: -2.67 1.01 -0.90; Ga 12: 1.27 0.10 -2.85; O 96: 1.73 -2.53 0.95; O 159: 2.54 2.02 0.27; Ga 16: 0.36 1.31 3.06; Zn 58: 0.07 -2.62 -2.20; O 121: -1.03 -2.72 1.89; Ga 35: -1.82 2.64 -1.45; Zn 59: -3.66 0.84 0.75; Zn 50: 3.22 -1.69 -1.32; Ga 28: -2.76 -3.42 -0.95; Ga 3: 2.77 -2.78 2.48", "electrons": "one more than O²⁻, OH⁻, H⁻ and H₂ need", "spin's_spread": {"r²SCAN": 0.039, "LAK": 0.039, "HSE06": 0.034}, "atom_with_the_most_spin_in_its_sphere": {"r²SCAN": "Ga 20", "LAK": "Ga 20", "HSE06": "Ga 20"}, "nuclei,_which_are_any_H_and_the_atoms_with_the_most_spin_or_contact_density": [{"nucleus": "⁶⁹Ga of atom 20", "neighbours": "O at 1.84, 1.90 and 1.91 Å; nearest metal Zn at 2.74 Å", "from_the_defect_Å": 1.82, "in_the_perfect_film": "O at 1.82, 1.83, 1.87 and 1.88 Å; nearest metal Zn at 3.10 Å", "moved_from_there_Å": 0.29, "spin_in_s,_p_and_d": {"r²SCAN": "0.113 0.099 0.004", "LAK": "0.117 0.100 0.002", "HSE06": "0.122 0.105 0.006"}, "isotropic_coupling_MHz": {"r²SCAN": 2183, "LAK": 2291, "HSE06": 2324}, "principal_values_MHz": {"r²SCAN": [2120, 2121, 2306], "LAK": [2223, 2225, 2426], "HSE06": [2257, 2259, 2457]}}, {"nucleus": "¹⁷O of atom 111", "neighbours_(and_how_many_O_each_metal_has)": "Ga at 1.83 Å (4 O), Zn at 1.88 Å (3 O), Zn at 2.02 Å (4 O)", "from_the_defect_Å": 2.81, "in_the_perfect_film": "Ga at 1.81 Å (4 O), Zn at 1.86 Å (4 O), Zn at 2.01 Å (4 O)", "moved_from_there_Å": 0.17, "spin_in_s,_p_and_d": {"r²SCAN": "0.010 0.095 0.000", "LAK": "0.010 0.094 0.000", "HSE06": "0.011 0.090 0.000"}, "isotropic_coupling_MHz": {"r²SCAN": -87, "LAK": -91, "HSE06": -88}, "principal_values_MHz": {"r²SCAN": [-69, -69, -124], "LAK": [-74, -75, -126], "HSE06": [-70, -70, -124]}}, {"nucleus": "⁶⁷Zn of atom 43", "neighbours": "O at 1.88, 1.97 and 2.03 Å; nearest metal Ga at 2.74 Å", "from_the_defect_Å": 1.54, "in_the_perfect_film": "O at 1.86, 1.93, 1.97 and 2.00 Å; nearest metal Zn at 2.93 Å", "moved_from_there_Å": 0.39, "spin_in_s,_p_and_d": {"r²SCAN": "0.037 0.038 0.013", "LAK": "0.036 0.039 0.012", "HSE06": "0.039 0.040 0.011"}, "isotropic_coupling_MHz": {"r²SCAN": 166, "LAK": 155, "HSE06": 170}, "principal_values_MHz": {"r²SCAN": [157, 160, 182], "LAK": [145, 148, 173], "HSE06": [161, 163, 187]}}, {"nucleus": "¹⁷O of atom 136", "neighbours_(and_how_many_O_each_metal_has)": "Ga at 1.82 Å (4 O), Ga at 1.84 Å (3 O), Zn at 2.03 Å (4 O)", "from_the_defect_Å": 2.61, "in_the_perfect_film": "Ga at 1.83 Å (4 O), Ga at 1.83 Å (4 O), Zn at 1.99 Å (4 O)", "moved_from_there_Å": 0.25, "spin_in_s,_p_and_d": {"r²SCAN": "0.006 0.069 0.000", "LAK": "0.006 0.075 0.000", "HSE06": "0.006 0.066 0.000"}, "isotropic_coupling_MHz": {"r²SCAN": -49.0, "LAK": -51.6, "HSE06": -48.9}, "principal_values_MHz": {"r²SCAN": [-34.9, -35.1, -77.1], "LAK": [-37.4, -38.0, -79.3], "HSE06": [-35.1, -35.7, -75.8]}}, {"nucleus": "⁶⁹Ga of atom 28", "neighbours": "O at 1.83, 1.83, 1.84 and 1.88 Å; nearest metal Zn at 2.95 Å", "from_the_defect_Å": 4.49, "in_the_perfect_film": "O at 1.81, 1.83, 1.86 and 1.91 Å; nearest metal Zn at 2.87 Å", "moved_from_there_Å": 0.09, "spin_in_s,_p_and_d": {"r²SCAN": "0.003 0.004 0.003", "LAK": "0.003 0.003 0.002", "HSE06": "0.003 0.004 0.002"}, "isotropic_coupling_MHz": {"r²SCAN": 57.0, "LAK": 51.9, "HSE06": 52.1}, "principal_values_MHz": {"r²SCAN": [52.8, 54.0, 64.3], "LAK": [47.7, 48.6, 59.3], "HSE06": [48.0, 48.9, 59.4]}}, {"nucleus": "⁶⁹Ga of atom 3", "neighbours": "O at 1.81, 1.84, 1.85 and 1.86 Å; nearest metal Ga at 3.05 Å", "from_the_defect_Å": 4.64, "in_the_perfect_film": "O at 1.81, 1.84, 1.85 and 1.87 Å; nearest metal Ga at 3.03 Å", "moved_from_there_Å": 0.04, "spin_in_s,_p_and_d": {"r²SCAN": "0.001 0.001 0.000", "LAK": "0.001 0.001 0.000", "HSE06": "0.001 0.002 0.000"}, "isotropic_coupling_MHz": {"r²SCAN": 25.6, "LAK": 23.1, "HSE06": 22.9}, "principal_values_MHz": {"r²SCAN": [24.2, 24.6, 28.1], "LAK": [21.6, 21.9, 25.7], "HSE06": [21.5, 21.8, 25.5]}}], "ESR_pattern's_standard_deviation_mT": {"whole": {"r²SCAN": 87.3, "LAK": 91.6, "HSE06": 92.9}, "without_the_nucleus_that_adds_most": {"r²SCAN": 2.7, "LAK": 2.5, "HSE06": 2.4}}, "run_times": ["r²SCAN single point with spin, and hyperfine couplings, in VASP (161 atoms): 1,687 s on 16 vCPUs (AMD EPYC).", "LAK single point with spin, and hyperfine couplings, in VASP (161 atoms): 2,345 s on 16 vCPUs (AMD EPYC).", "HSE06 single point with spin, and hyperfine couplings, in VASP (161 atoms): 1,939 s on 32 vCPUs (AMD EPYC)."]}